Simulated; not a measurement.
{"formula": "Y3Se4", "space_group": "C2/m", "property": "surface energy and work function", "of": {"face": "(2 0 1)", "termination": "Se, with Y at 0.63 Å beneath it as cut"}, "method": {"name": "r²SCAN+rVV10 on a slab", "program": "dft", "known_error": "In our r²SCAN tests, work functions were 0.2 eV too low on average and up to 0.7 (37 faces of 16 crystals), and five elements' mean surface energies within 21% of measurement; compounds' are untested."}, "notes": ["The surface stress is rough: in our test on one face of a metal, it went from 0.8 to 1.9 N/m with the mesh and the thickness.", "The cut breaks 9.3 Y–Se (2.82 to 2.91 Å) bonds per nm², for the two new faces together.", "The slab is bare and stoichiometric. A learned potential (PET-OMat) chose its cut and starting positions, from which r²SCAN+rVV10 relaxed it. A reconstruction may have been missed, and no other thickness was tried."], "caution": "The crystal's structure or ground state is in some doubt; see the notes after the results.", "values": {"surface_energy_J_per_m2": 0.66, "work_function_eV": 3.59, "tensile_surface_stress_averaged_over_directions_N_per_m": 0.9, "outer_atoms_move_out_from_slab_middle_A": {"Se": -0.03}}, "structure": {"cell": {"a": 13.394, "b": 4.062, "c": 7.047, "beta": 101.04}, "sites": [["Y", "2a", 0, 0, 0], ["Y", "4i", 0.2457, 0, 0.7428], ["Se", "4i", 0.127, 0, 0.3686], ["Se", "4i", 0.3758, 0, 0.1244]], "relaxed_in": "r²SCAN+rVV10", "starting_structure": "a guess, made by putting other elements into another crystal's structure, and relaxing or resizing it with learned potentials", "slab": {"atoms": 28, "thickness_A": 17.5, "surface_cell": {"a": 4.06, "b": 10.8, "gamma": 100.8}}}, "ground_state": {"method": "r²SCAN+rVV10", "program": "dft", "energy_above_hull_meV_per_atom": 0, "magnetic_order": "none"}, "notes_on_the_results": {"notes": ["The remaining notes are on the crystal's structure and ground state.", "Learned potentials relaxed some other structures of this formula and put them higher, and DFT didn't calculate them, so one may still be lower."]}, "run_times": {"this_property": ["The learned potential PET-OMat, first guess at the structure, which DFT may not use (7 atoms): 9 s on 4 vCPUs (Intel Xeon).", "The learned potential PET-OMat, screening and relaxations of candidate slabs, 3 runs (at most 112 atoms): from 37 s (1 face) to 2.5 min (16 faces) on 16 vCPUs, summing to 4.0 min.", "r²SCAN+rVV10 relaxation in a fixed cell, 3 runs (cell with vacuum, 4 steps): from 23 s (14 atoms, 81 k-points) to 1.9 min (28 atoms, 36 k-points) on 16 vCPUs (Intel Xeon), summing to 3.3 min.", "r²SCAN+rVV10 single point, 6 runs: from 33 s (7 atoms, 1,120 k-points) to 2.1 min (14 atoms, 560 k-points) on 16 vCPUs (Intel Xeon), summing to 6.2 min.", "Together these used 3.6 vCPU-hours.", "These runs were for 3 cuts of its faces together."]}}